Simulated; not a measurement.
{"formula": "YCo4Al", "space_group": "F-43m", "property": "relaxed structure and formation energy", "method": {"name": "r²SCAN", "program": "dft", "known_error": "On magnetic metals in our tests, it missed measured formation enthalpies by 0.08 eV per atom and volumes by 2% on average. Its competing phases and elements may have used any of our builds. Put on one zero, their energies agreed within 0.13 meV per atom in nine of ten, but about one magnetic run in fifty ended in another state."}, "notes": ["A learned potential took the relaxation's first steps, and DFT finished it. No distortion of lower symmetry was looked for, except any that an order of spins or orbitals brings, so the crystal may be unstable against one.", "The hull is built from a list of measured and predicted phases of these elements, in the same method. Most of those were relaxed by a learned potential and then loosely by DFT, which in a few left the potential's cell as it was.", "In our tests the cohesive energies of 22 transition metals missed by 0.4 eV per atom on average, and a compound carries its elements' errors in proportion.", "The states at the Fermi level are averaged over about 0.1 eV.", "The formation energy is relative to hcp Y (ferromagnetic in r²SCAN, unlike the real metal; the moments lower that metal by about 40 meV per Y atom), ferromagnetic fcc Co (lower in r²SCAN than its usual form) and fcc Al.", "r²SCAN puts the magnetic metals Cr, Fe and Co too low in energy beside many of their compounds, so one that has been made can seem unstable, most of all where that element is among its competing phases. In our tests, the formation energies of CoSb, Co₂P, Zr₂Co, HfCo₂, FeGe, FeSi and Cr₃Si lay about 0.1 to 0.2 eV per atom above measured ones, but those of Pt's alloys with Cr or Fe (CrPt₃, FePt, FePt₃ and Fe₃Pt) lay about as far below.", "r²SCAN can give a metal moments that are too large, or that the real one lacks, and can choose the wrong order."], "structure": {"cell": {"a": 6.942}, "sites": [["Y", "4a", 0, 0, 0], ["Co", "16e", 0.6247, 0.6247, 0.6247], ["Al", "4c", 0.25, 0.25, 0.25]], "relaxed_in": "r²SCAN", "before_relaxation": {"source": "a calculated one from the Alexandria database", "space_group": "F-43m", "cell": {"a": 6.929}, "sites": [["Y", "4a", 0, 0, 0], ["Co", "16e", 0.6237, 0.6237, 0.6237], ["Al", "4c", 0.25, 0.25, 0.25]]}}, "values": {"formation_energy_eV_per_atom": -0.145, "energy_above_hull_meV_per_atom": 122, "cohesive_energy_eV_per_atom": 4.58, "band_gap_eV": 0.0, "states_at_fermi_level_per_eV_per_atom": 1.12, "unenhanced_sommerfeld_coefficient_mJ_per_K2_per_mol_of_atoms": 2.64, "density_g_per_cm3": 6.98, "volume_Å3_per_atom": 13.94, "magnetic_order": "ferromagnetic", "kind_of_order_is_decided_in_this_method": true, "net_moment_μB_per_formula_unit": 6.12, "dimensions_of_bonding": 3, "is_polar": false, "nearest_neighbours_Å": {"Co–Co": 2.45, "Co–Al": 2.88, "Y–Co": 2.88}, "neighbours": {"Y": "12 Co at 2.88 Å and 4 Al at 3.01 Å", "Co": "6 Co (3 at 2.45 and 3 at 2.46 Å), 3 Al at 2.88 Å and 3 Y at 2.88 Å [icosahedron]", "Al": "12 Co at 2.88 Å and 4 Y at 3.01 Å"}, "lowest_mixture_of_other_formulas": [{"formula": "Y3Co8", "space_group": "Im-3m", "share_of_atoms": 0.587, "formation_energy_eV_per_atom": -0.14, "structure_is_by_analogy": true}, {"formula": "CoAl", "space_group": "Pm-3m", "share_of_atoms": 0.333, "formation_energy_eV_per_atom": -0.537, "structure_is_from": "the Materials Project"}, {"formula": "YCo11", "space_group": "I4_1/amd", "share_of_atoms": 0.08, "formation_energy_eV_per_atom": -0.06, "structure_is_from": "our own calculations"}], "energy_above_that_mixture_meV_per_atom": 122}, "measured": ["Measured on YCo4Al (alloy, P6/mmm): saturation moment per atom 0.7 μB (4 K, magnetisation to 9 T)."], "notes_on_the_results": {"notes": ["Another structure of this formula, one from the Materials Project in space group P-6m2, lies 45 meV per atom below the crystal. That structure has a formation energy of −0.190 eV per atom and 14.2 Å³ per atom, and is listed with 6 atoms in its primitive cell. On its own mesh of k-points, that structure's gap is zero in r²SCAN."]}, "run_times": {"relaxation_and_ground_state": ["The learned potential PET-OMat, first guess at the structure, which DFT may not use (6 atoms): 9 s on 4 vCPUs (AMD EPYC).", "r²SCAN single point, 12 runs: from 3 s (6 atoms, 7×7×7 k-mesh, light settings) to 60 s (12 atoms, 256 k-points, spin-polarised, light settings) on 4 vCPUs, summing to 4.3 min.", "r²SCAN single point (12 atoms, 500 k-points, spin-polarised): 19 s on 16 vCPUs (Intel Xeon).", "r²SCAN relaxation (6 atoms, 8×8×8 k-mesh, spin-polarised, 6 steps): 31 s on 4 vCPUs (Intel Xeon).", "r²SCAN relaxation, 3 runs (spin-polarised): from 5 s (6 atoms, 432 k-points, 2 steps) to 14 s (6 atoms, 432 k-points, 7 steps) on 16 vCPUs, summing to 31 s.", "r²SCAN single point with band energies (6 atoms, 1,024 k-points, bands at 108 k-points, spin-polarised): 49 s on 4 vCPUs (Intel Xeon).", "Together these used 37 vCPU-minutes."]}}